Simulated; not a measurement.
{"formula": "Mg3Ni3PdO8", "space_group": "R-3m", "property": "infrared spectrum", "method": {"name": "r²SCAN+U (U = 2.4 eV on Ni), from the harmonic vibrations at Γ and the Born charges, with those charges from Berry phases, and with the electronic permittivity in HSE06", "program": "dft", "known_error": "In our tests of r²SCAN on 200 measured infrared and Raman lines of 41 crystals, half of the frequencies were within 1.6% and nine in ten within 7%, soft ones worst, but no intensity was compared with a measurement; none of those tests was on a magnet."}, "notes": ["In our tests HSE06's electronic permittivity was 5% below the measured one in MnO, and 7 to 25% below PBEsol+U's in four oxides.", "By symmetry, the optical modes are 3A1g + 4Eg, seen in Raman spectra alone; 7A2u + 10Eu, seen in infrared spectra alone; and 3A1u + A2g, seen in neither.", "Only a few kinds of bond are examined in naming a mode's motion, so it may also stretch others.", "The lines are at their harmonic, transverse frequencies. Stability away from Γ wasn't calculated. Intensities are areas, averaged over directions and for a mole of the formula as it's written. A relative one has the largest as 100, and is null where symmetry forbids the line. Brackets give the direction of the field that is absorbed. Only the main shares of the kinetic energy are given.", "The remaining notes are on the crystal's structure and ground state.", "In our tests on oxides of divalent Mn or Ni, the gap in r²SCAN with a U was mostly too narrow, by up to 1.8 eV.", "r²SCAN+U can choose the wrong magnetic order, or give one to a crystal that really has none."], "values": {"infrared_active_lines": 17, "strongest_line_cm-1": 415, "its_intensity_km_per_mol": 2872, "total_intensity_km_per_mol": 7613, "highest_polar_longitudinal_frequency_cm-1": 669, "lines": [{"frequency_cm-1": 166, "symmetry": "Eu (⊥ c)", "relative_intensity": 0, "raman_active": false, "kinetic_energy": "Ni 87%"}, {"frequency_cm-1": 196, "symmetry": "Eu (⊥ c)", "relative_intensity": 4, "raman_active": false, "kinetic_energy": "Ni 67%, Pd 23%"}, {"frequency_cm-1": 199, "symmetry": "A1u", "relative_intensity": null, "raman_active": false, "kinetic_energy": "Mg 92%"}, {"frequency_cm-1": 203, "symmetry": "A2u (∥ c)", "relative_intensity": 3, "raman_active": false, "kinetic_energy": "Pd 46%, Ni 36%"}, {"frequency_cm-1": 214, "symmetry": "A1u", "relative_intensity": null, "raman_active": false, "kinetic_energy": "Ni 97%"}, {"frequency_cm-1": 240, "symmetry": "Eu (⊥ c)", "relative_intensity": 4, "raman_active": false, "kinetic_energy": "Mg 45%, Ni 25%, Pd 21%"}, {"frequency_cm-1": 255, "symmetry": "A2u (∥ c)", "relative_intensity": 0, "raman_active": false, "kinetic_energy": "Ni 91%"}, {"frequency_cm-1": 256, "symmetry": "Eu (⊥ c)", "relative_intensity": 1, "raman_active": false, "kinetic_energy": "Mg 47%, Ni 46%"}, {"frequency_cm-1": 334, "symmetry": "Eu (⊥ c)", "relative_intensity": 4, "raman_active": false, "kinetic_energy": "Mg 79%"}, {"frequency_cm-1": 339, "symmetry": "Eg", "relative_intensity": null, "raman_active": true, "kinetic_energy": "O 100%", "motion": "stretches Mg–O"}, {"frequency_cm-1": 340, "symmetry": "A1g", "relative_intensity": null, "raman_active": true, "kinetic_energy": "O 100%", "motion": "stretches Mg–O"}, {"frequency_cm-1": 341, "symmetry": "A2g", "relative_intensity": null, "raman_active": false, "kinetic_energy": "O 100%", "motion": "stretches Mg–O"}, {"frequency_cm-1": 347, "symmetry": "Eg", "relative_intensity": null, "raman_active": true, "kinetic_energy": "O 100%", "motion": "stretches Mg–O"}, {"frequency_cm-1": 350, "symmetry": "Eu (⊥ c)", "relative_intensity": 12, "raman_active": false, "kinetic_energy": "Mg 67%, Ni 19%"}, {"frequency_cm-1": 372, "symmetry": "A2u (∥ c)", "relative_intensity": 0, "raman_active": false, "kinetic_energy": "O 42%, Mg 29%, Ni 26%"}, {"frequency_cm-1": 410, "symmetry": "A2u (∥ c)", "relative_intensity": 77, "raman_active": false, "kinetic_energy": "Mg 52%, O 48%", "motion": "stretches Mg–O"}, {"frequency_cm-1": 415, "symmetry": "Eu (⊥ c)", "relative_intensity": 100, "raman_active": false, "kinetic_energy": "O 75%, Mg 19%", "motion": "stretches Mg–O"}, {"frequency_cm-1": 455, "symmetry": "Eu (⊥ c)", "relative_intensity": 1, "raman_active": false, "kinetic_energy": "O 87%", "motion": "stretches Mg–O"}, {"frequency_cm-1": 461, "symmetry": "A1u", "relative_intensity": null, "raman_active": false, "kinetic_energy": "O 90%", "motion": "stretches Mg–O"}, {"frequency_cm-1": 465, "symmetry": "A2u (∥ c)", "relative_intensity": 0, "raman_active": false, "kinetic_energy": "Mg 89%", "motion": "stretches Mg–O"}, {"frequency_cm-1": 502, "symmetry": "A2u (∥ c)", "relative_intensity": 0, "raman_active": false, "kinetic_energy": "O 95%"}, {"frequency_cm-1": 502, "symmetry": "Eu (⊥ c)", "relative_intensity": 3, "raman_active": false, "kinetic_energy": "O 95%", "motion": "stretches Mg–O"}, {"frequency_cm-1": 542, "symmetry": "Eg", "relative_intensity": null, "raman_active": true, "kinetic_energy": "O 100%", "motion": "stretches Pd–O"}, {"frequency_cm-1": 549, "symmetry": "A1g", "relative_intensity": null, "raman_active": true, "kinetic_energy": "O 100%", "motion": "stretches Mg–O"}, {"frequency_cm-1": 551, "symmetry": "Eg", "relative_intensity": null, "raman_active": true, "kinetic_energy": "O 100%", "motion": "stretches Mg–O"}, {"frequency_cm-1": 583, "symmetry": "A2u (∥ c)", "relative_intensity": 12, "raman_active": false, "kinetic_energy": "O 69%, Pd 25%", "motion": "stretches Pd–O"}, {"frequency_cm-1": 586, "symmetry": "A1g", "relative_intensity": null, "raman_active": true, "kinetic_energy": "O 100%", "motion": "stretches Pd–O"}, {"frequency_cm-1": 589, "symmetry": "Eu (⊥ c)", "relative_intensity": 44, "raman_active": false, "kinetic_energy": "O 72%, Pd 23%", "motion": "stretches Pd–O"}]}, "structure": {"cell": {"a": 5.961, "c": 14.516}, "sites": [["Mg", "9d", 0.5, 0, 0.5], ["Ni", "9e", 0.5, 0, 0], ["Pd", "3a", 0, 0, 0], ["O", "6c", 0, 0, 0.2485], ["O", "18h", 0.1581, 0.8419, 0.0791]], "relaxed_in": "r²SCAN+U (U = 2.4 eV on Ni)", "starting_structure": "a calculated one from the Alexandria database"}, "ground_state": {"method": "r²SCAN+U", "program": "dft", "energy_above_hull_meV_per_atom": 10, "magnetic_order": "antiferromagnetic"}, "notes_on_the_results": {"notes": ["The Born charges, as means over directions and each element's atoms, are 2.14 for Mg, 2.00 for Ni, 2.23 for Pd and −1.83 for O. A line's dipole needn't follow from the mean Born charges, since their principal values run from 1.27 to 2.96 for Mg and from 1.09 to 2.89 for Ni."]}, "run_times": {"this_property": ["r²SCAN+U finite-difference Γ-point phonons with their ground state (30 atoms, 64 k-points, spin-polarised): 28 min on 16 vCPUs (Intel Xeon).", "r²SCAN+U single point with Berry-phase polarisation, 12 runs (30 atoms, 5×5×5 k-mesh, spin-polarised): 10 s to 2.5 min each on 16 vCPUs, summing to 15 min.", "HSE06 single point (30 atoms, 25 k-points, spin-polarised): 29 s on 16 vCPUs (AMD EPYC).", "HSE06 DFPT permittivity and Born charges with their ground state (30 atoms, 25 k-points, further k-points of its own for the field's response, spin-polarised): 4.1 min on 32 vCPUs (Intel Xeon).", "Together these used 14 vCPU-hours."]}}